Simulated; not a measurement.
{"formula": "Fe2RhPd", "space_group": "P4/mmm", "property": "magnetic ground state among collinear orders", "method": {"name": "r²SCAN", "program": "dft", "known_error": "On metals of V to Ni other than oxides and halides in our tests, it told rightly whether a magnet has a net moment or is an antiferromagnet in 82 of 96, made strong magnets' net moments 14% too large on average, and gave moments to 13 of 22 that have no magnetic order. Its competing phases and elements may have used any of our builds. Put on one zero, their energies agreed within 0.13 meV per atom in nine of ten, but about one magnetic run in fifty ended in another state."}, "notes": ["The moments are spins alone, and a site's is that within a sphere whose radius is about 0.4 of its atom's shortest bond.", "Moments that are too large can reverse the polarisation's sign, as they do in iron.", "r²SCAN puts the magnetic metals Cr, Fe and Co too low in energy beside many of their compounds, so one that has been made can seem unstable, most of all where that element is among its competing phases.", "In our tests r²SCAN made most magnetic metals' net moments too large, a few by over half. A weak moment can be several times too large, and even a large one may not be real."], "caution": "Some of these results are doubtful; see the notes after them.", "structure": {"cell": {"a": 4.003, "c": 3.402}, "sites": [["Fe", "2e", 0, 0.5, 0.5], ["Rh", "1a", 0, 0, 0], ["Pd", "1c", 0.5, 0.5, 0]], "relaxed_in": "r²SCAN", "starting_structure": "a calculated one from the Alexandria database"}, "values": {"magnetic_order": "ferromagnetic", "kind_of_order_is_decided_in_this_method": true, "net_moment_μB_per_formula_unit": 7.9, "magnetisation_T": 1.69, "site_moments_μB": {"Fe": 3.38, "Rh": 0.98, "Pd": 0.42}, "spin_polarisation_at_fermi_level_percent": -72, "list_of_orders": [{"order": "parallel spins", "energy_meV_per_magnetic_atom": 0}, {"order": "spins opposed in all of the Fe–Fe pairs at 2.83 Å, all at 3.41 Å and none at 4.00 Å", "energy_meV_per_magnetic_atom": 33}, {"order": "spins opposed in half of the Fe–Fe pairs at 2.83 Å, none at 3.41 Å and all at 4.00 Å", "energy_meV_per_magnetic_atom": 50}, {"order": "spins opposed in none of the Fe–Fe pairs at 2.83 Å, half at 3.41 Å and none at 4.00 Å", "energy_meV_per_magnetic_atom": 54}]}, "ground_state": {"method": "r²SCAN", "program": "dft", "energy_above_hull_meV_per_atom": 67}, "notes_on_the_results": {"notes": ["By their coarse meshes of k-points, the list's energies can be several meV off.", "The polarisation is averaged over about 0.1 eV, and is negative since it favours the minority spin.", "This is the lowest state found from 12 collinear starts. The list's distances and energies, per Fe, are from rougher runs with fewer k-points, on the structure relaxed from parallel spins. With the two compared states relaxed and with the full k-points, the best other state lies 31 meV per Fe higher. The list leaves out further states, from +86 up.", "The ground state leaves out spin–orbit coupling, which is strong on Rh, and can change or remove the moments, and with them the order and any gap."]}}